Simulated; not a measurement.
{"what": "Modifying a surface, as before an etch: added Cl, on bare Si(100), with buckled dimers (p(2×2))", "coverage": "8 Cl atoms in the cell, which is 6.8 per nm², or 1 for each (1×1) cell of the unreconstructed face", "series": "The coverage changes, through 2, 4, 6, 8, 10, 12 and 16 in the cell.", "method": "Plane-wave PAW DFT in our DFT code, with a smooth cutoff centred on 570 eV, a Γ-centred 3×3 mesh, a dipole correction, and Gaussian smearing of 0.02 eV, extrapolated to zero. Slabs and gases were relaxed in r²SCAN+rVV10. RPBE, rev-vdW-DF2 and HSE06 are single points on the r²SCAN+rVV10 structures and lattice, and of those only rev-vdW-DF2 has dispersion. The cell keeps the untreated lattice, so a modified layer can be strained. Energies have no zero-point, thermal or spin–orbit terms, and none is a barrier. Each slab's energy had a search for lower electronic states, spin-polarised ones included (a lighter one in HSE06). Each gas is the lowest of a few shapes, in each functional's own lowest spin, which needn't be the measured ground state.", "starting_surface": "H₁₆Si₅₆, over 118.2 Å². The slab was cut from the bulk crystal, with 7 atomic layers and an H-capped back. The lowest 2 layers and their H are held. The p(2×2) buckling stands in for the real face's closely related c(4×2).", "search": "Basin hopping with short anneals, on the learned potentials PET-MAD-XS and PET-MAD-S (1.6), which have no spin, tried 8,348 structures, with the added atoms on the surface, in its bonds and beneath it. The lowest structures on like materials, from other starting surfaces and with other added elements were also tried here, first on a learned potential. The surface's own atoms could move, but none was added or lost. A structure didn't count if a molecule had come off, if two like added atoms had bonded, if one lay among the held atoms, or if it stood over 6 Å above the starting top. DFT calculated 5 of them and relaxed 2, with PET-MAD-S choosing the optimiser's steps. The lowest in this cell needn't be the real surface's form, nor one that it can reach.", "known_errors": "This kind's check against measurements passed for structures, and missed for energies and levels. In r²SCAN+rVV10, 25 bond lengths of adatoms on metals, Si and Ge were off by a mean 1.3% (0.03 Å), and the commonest site was right in all 30 layers, though for I on Ni(100) the lowest structure was a rebuilt one, and not the measured overlayer. It overbound H, O, Cl and I on metals by a mean 12% of the bond to the free atom (0.41 eV in 14 cases, against a mark of 8%), and by 28% in the four with a halogen. On those 14, rev-vdW-DF2 erred by 12% and RPBE by 5%. They take the lowest calculated coverage, which can be below the measured one. In r²SCAN+rVV10, eight changes of a work function, ionisation energy or electron affinity were off by a mean 38% (0.51 eV, against a mark of 25%), and 11 of 12 measured signs were right. The largest error was 87% (2.6 eV), for O on diamond, where the search found a rebuilt layer that the real surface needn't have. No binding energy was checked on a semiconductor. Against nine measured enthalpies of reactions among main-group gases, the bare electronic energies were off by a mean 2% (0.16 eV) in r²SCAN+rVV10, 8% in RPBE, 5% in rev-vdW-DF2 and 2% in HSE06. Against four of tungsten's fluorides, which also lack spin–orbit coupling, r²SCAN+rVV10 overbound by a mean 7% (0.9 eV). Removal energies haven't been checked against measurements, and aren't etch rates. They can jump by several eV between coverages, with how well the hole heals. Of about 1,600 whose remaining atoms another calculation also reached, a fifth were over 10% lower with the rest in its lowest known form. RPBE's removal energies can be far below the others'. In one test each on Si, TiN and HfO₂, relaxing the slabs in RPBE at its own volume raised them by 1, 5 and 19% (up to 0.65 eV), which closed under a fifth of that difference. A second search, twice as hard and from another seed, ended over 0.05 eV a cell above or below the first in 3 of 78 plain overlayers, and in 33 of 76 rebuilt layers. Those 33 differed by a median 3% of the mean reaction energy (0.04 eV), and four by over 10%. On the same structures and one k-point, VASP differed from our DFT code by a mean 0.7% in both 173 reaction energies (0.01 eV) and 100 removal energies (0.03 eV).", "lowest_structure_in_r²SCAN+rVV10": "The added atoms lie on the surface, and break none of its back bonds.", "reaction_energies_eV (negative is downhill)": [{"reaction": "1/2 Cl₂(g) → Cl(surface)", "mean_from_the_starting_surface": {"r²SCAN+rVV10": -2.85, "RPBE": -2.36, "rev-vdW-DF2": -2.62, "HSE06": -2.67}, "methods_on_its_sign": "they agree", "mean_from_6_to_8_in_the_cell": {"r²SCAN+rVV10": -2.87, "RPBE": -2.34, "rev-vdW-DF2": -2.63, "HSE06": -2.66}}, {"reaction": "Cl(g) → Cl(surface)", "mean_from_the_starting_surface": {"r²SCAN+rVV10": -4.16, "RPBE": -3.65, "rev-vdW-DF2": -4.03, "HSE06": -3.97}, "methods_on_its_sign": "they agree"}, {"reaction": "HCl(g) → Cl(surface) + 1/2 H₂(g)", "mean_from_the_starting_surface": {"r²SCAN+rVV10": -1.89, "RPBE": -1.45, "rev-vdW-DF2": -1.75, "HSE06": -1.69}, "methods_on_its_sign": "they agree"}], "taking_off_an_atom": {"about": "The energy to take one atom of the surface into the gas, alone or with ligands from within 5 Å. PET-MAD-S ranked up to 12 unlike atoms that have enough within that reach, mostly with only their own and the nearest others, and DFT relaxed what the easiest of those left behind. That had no further search, so each value is an upper bound on its reaction's energy in this cell. A lone atom was taken from a modified site. Bonds and moves are net changes, since a like atom can drop into the hole. Only these products were tried.", "from_this_surface": [{"leaves_as": "SiCl(g)", "its_unpaired_electrons_in_r²SCAN+rVV10": 1, "energy_eV": {"r²SCAN+rVV10": 6.22, "RPBE": 5.04, "rev-vdW-DF2": 5.73, "HSE06": 5.99}, "methods_on_the_sign": "they agree", "bonds_cut": {"Si–Si": 3}, "its_ligands": "It had 1 of its 1 ligand already.", "atoms_tried": 2, "largest_move_of_the_rest_Å": 0.55, "with_the_rest_in_its_lowest_known_form": {"about": "Another calculation reached a lower structure of the remaining atoms, by taking SiCl₃ off the surface with added Cl (10 in the cell). Getting there from this one may take several hops, which weren't calculated.", "energy_eV": {"r²SCAN+rVV10": 6.11, "RPBE": 5.22, "rev-vdW-DF2": 5.67, "HSE06": 6.02}}}, {"leaves_as": "SiCl₂(g)", "its_unpaired_electrons_in_r²SCAN+rVV10": 0, "energy_eV": {"r²SCAN+rVV10": 5.6, "RPBE": 4.0, "rev-vdW-DF2": 4.84, "HSE06": 5.15}, "methods_on_the_sign": "they agree", "bonds_cut": {"Si–Si": 3, "Si–Cl": 1}, "its_ligands": "It had 1 of its 2 ligands, and took 1 from other atoms.", "atoms_tried": 2, "largest_move_of_the_rest_Å": 0.42}, {"leaves_as": "SiCl₄(g)", "its_unpaired_electrons_in_r²SCAN+rVV10": 0, "energy_eV": {"r²SCAN+rVV10": 5.93, "RPBE": 4.31, "rev-vdW-DF2": 5.4, "HSE06": 5.4}, "methods_on_the_sign": "they agree", "bonds_cut": {"Si–Si": 3, "Si–Cl": 3}, "its_ligands": "It had 1 of its 4 ligands, and took 3 from other atoms.", "atoms_tried": 1, "largest_move_of_the_rest_Å": 0.59}], "from_the_starting_surface": [{"leaves_as": "Si(g)", "its_unpaired_electrons_in_r²SCAN+rVV10": 2, "energy_eV": {"r²SCAN+rVV10": 6.2, "RPBE": 5.56, "rev-vdW-DF2": 5.83, "HSE06": 6.2}, "methods_on_the_sign": "they agree", "bonds_cut": {"Si–Si": 3}, "atoms_tried": 4, "largest_move_of_the_rest_Å": 0.83}]}, "the_modified_layer": {"about": "All in r²SCAN+rVV10, as means over each group. For the surface's own atoms, two numbers are the values before and after the modification. Bonds are judged by distance. A back bond joins two of the starting surface's atoms, other than H and terminal groups, and counts as broken once it's 25% longer or another atom has gone into it. ICOHP (more negative for a stronger covalent bond, and not a bond energy) and the bond order ICOBI come from our DFT code's own, still provisional projection, and compare only between bonds of the same elements. Bader's charges are left out where their basins are in doubt. Löwdin's depend on the projection, and show only trends.", "added_atoms": [{"atoms": "8 Cl, bonded to 1 Si", "height_over_those_Å": 1.93, "Bader_charge_e": -0.76, "Löwdin_charge_e": -0.19, "Cl–Si": {"length_Å": 2.058, "ICOHP_eV": -7.25, "ICOBI": 0.91}}], "lowest_and_highest_added_atom_over_the_starting_top_Å": [1.65, 1.65], "mean_distance_to_the_nearest_like_added_atom_Å": {"Cl": 3.82}, "the_surface's_atoms": [{"atoms": "8 Si, bonded to 1 Cl of the added atoms", "rise_Å": 0.08, "Bader_charge_e": [-0.01, 0.74], "change_of_Löwdin_charge_e": 0.31, "back_bonds_an_atom": {"before": 3.0, "kept": 3.0}, "kept_back_bonds": {"to": "Si", "length_Å": [2.352, 2.377], "ICOHP_eV": [-5.59, -5.29], "ICOBI": [1.001, 0.875]}}], "broken_back_bonds_in_the_cell": 0}, "levels_eV": {"about": "The edges are the highest filled and lowest empty levels on the mesh, from the vacuum over the top face. The whole slab's are often states of its untreated back. They are a thin slab's, which may be surface states, and aren't the bulk's ionisation energy or electron affinity.", "edges": {"r²SCAN+rVV10": {"before": {"whole_slab": [-5.34, -4.99]}, "after": {"whole_slab": [-6.19, -4.91]}}, "HSE06": {"before": {"whole_slab": [-5.5, -4.79]}, "after": {"whole_slab": [-6.52, -4.8]}}}, "rise_of_the_vacuum_level_over_the_held_atoms'_potential": {"r²SCAN+rVV10": 0.66, "RPBE": 0.68, "rev-vdW-DF2": 0.7, "HSE06": 0.77}}, "other_structures": {"others_that_r²SCAN+rVV10_relaxed_to_within_0.01_to_0.2_eV_a_cell": 0}, "structure": {"about": "Relaxed in r²SCAN+rVV10, in Cartesian Å, and without its 48 deepest atoms.", "cell": [[10.872, 0.0, 0.0], [0.0, 10.872, 0.0], [0.0, 0.0, 29.0]], "added": ["Cl 2.71 0.00 12.87", "Cl 8.15 5.44 12.87", "Cl 8.16 10.86 12.87", "Cl 5.43 2.72 12.87", "Cl 2.73 5.43 12.87", "Cl 10.87 8.16 12.87", "Cl 5.44 8.14 12.87", "Cl 0.01 2.71 12.87"], "others": ["Si 2.22 0.50 10.94", "Si 7.65 5.94 10.94", "Si 4.93 3.22 10.94", "Si 10.37 8.66 10.94", "Si 8.66 10.37 10.94", "Si 3.22 4.93 10.94", "Si 5.94 7.65 10.94", "Si 0.50 2.21 10.94", "Si 4.14 6.73 9.73", "Si 1.42 4.01 9.73", "Si 6.86 9.45 9.73", "Si 9.58 1.29 9.73", "Si 4.01 1.42 9.72", "Si 6.73 4.14 9.72", "Si 1.29 9.58 9.72", "Si 9.45 6.86 9.72", "Si 0.00 5.44 8.48", "Si 2.72 8.15 8.48", "Si 5.44 10.87 8.48", "Si 8.15 2.72 8.48", "Si 2.72 2.72 8.24", "Si 5.44 5.44 8.24", "Si 0.00 10.87 8.24", "Si 8.15 8.15 8.24"]}, "run_times": ["r²SCAN+rVV10 relaxation of the starting surface in our DFT code, with other functionals' single points (72 atoms): 426 s on 16 vCPUs (AMD EPYC).", "r²SCAN+rVV10 relaxations of a gas in our DFT code, with other functionals' single points, 8 runs (1 to 5 atoms): 29 to 470 s each on 8 vCPUs (AMD EPYC).", "relaxations with the treatment undone, on the learned potential PET-MAD-S (1.6): 33 s on 16 vCPUs (AMD EPYC).", "r²SCAN+rVV10 relaxations of the surfaces that products leave behind, in our DFT code, with other functionals' single points, 3 runs (71 to 78 atoms): 1,084 to 2,663 s each on 16 vCPUs (AMD EPYC, Intel Xeon).", "HSE06 single points in our DFT code, from r²SCAN+rVV10's states, 2 runs (71 to 80 atoms): 52 to 71 s each on one H200.", "basin hopping on the learned potentials PET-MAD-XS and PET-MAD-S (1.6), 2 runs (80 atoms): 941 to 1,100 s each on 16 vCPUs (AMD EPYC).", "r²SCAN+rVV10 relaxations of a coverage's candidates in our DFT code, with other functionals' single points (80 atoms): 460 s on 16 vCPUs (AMD EPYC).", "relaxations with a learned potential, and not DFT, 2 runs (80 atoms): 1 s each on one shared H100."]}